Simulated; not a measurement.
{"conductor": "Ni3Si (L12)", "grain_boundary": "asymmetric 61.9° boundary (1 -5 5)/(-7 -1 1) (Σ17)", "series": ["Asymmetric high-angle grain boundaries in Ni3Si (L12)", "The asymmetric 61.9° boundary (1 -5 5)/(-7 -1 1) (Σ17) in cubic conductors"], "method_of_the_energies": "Plane-wave PAW DFT in our DFT code, at 0 K, without vibrations or spin–orbit coupling. The periodic cell has 252 atoms, and two boundaries about 15 Å apart, which an inversion makes alike. r²SCAN relaxed its atoms (to 0.015 eV/Å, on a coarser mesh, and without the program's test for saddles) and its third vector. The energies are single points on a mesh of 24 k-points in the whole zone, in a single layer along the normal, with a Gaussian smearing of 0.15 eV extrapolated to none, and with the search for lower electronic states on. Those in PBEsol and RPBE are on r²SCAN's structures, scaled evenly to each method's own bulk volume. The plane waves fade out smoothly around 480 eV in r²SCAN, 450 eV in PBEsol and 450 eV in RPBE. The boundary's energy is the excess over the perfect crystal, on the same k-points in the plane, so that much of their error cancels.", "method_of_the_resistance": "Landauer transmission at zero bias between two semi-infinite perfect crystals, from plane-wave PAW DFT in our DFT code, in r²SCAN, PBEsol and LAK (the meta-GGA of Lebeda, Aschebrock and Kümmel), all on one structure. The junction's potential comes from a slab of 376 atoms, with about 15 Å or more of each crystal, k-points that span 38 Å or more, a Gaussian smearing of 0.1 eV and no search for lower electronic states. Each crystal's potential comes from a bulk run of its own. The plane waves fade out smoothly around 480 eV in r²SCAN, 360 eV in PBEsol and 570 eV in LAK. The conductance per area, G, is averaged over the electrons' energies at 300 K, with the atoms at rest, and is summed over 62 inequivalent k-points in r²SCAN, on a fixed mesh of 20×6. With G₁ and G₂ the perfect crystals' ballistic conductances, the specific resistance is 1/G − (1/G₁ + 1/G₂)/2, a formula that takes the arriving electrons' directions to be randomised. 1 fΩ m² is 10⁻¹⁵ Ω m². The junction is one boundary of the periodic cell, cut midway to the next on each side, and not relaxed again. The program's second, refined self-consistent run was left out.", "structure_found_by": "Learned potentials only proposed the structures. 4 independent searches, and one more from their best, made 9,453 trials on the learned PET-MAD-XS, many with annealing, that varied the grains' slide and the boundary's number of atoms, and exchanged unlike atoms, at the crystal's own composition. The learned PET-MAD ranked the best, and another learned potential annealed the lowest again. r²SCAN relaxed 15 candidates, and this is the lowest that ended soundly, as the relaxation's mesh ranked them. No larger repeat was tried, and the search kept the boundary to a layer about 10 Å thick.", "tests": "These tests began from our usual meshes, which have a single layer of k-points along the normal. We tested one randomly drawn high-angle boundary in each of nine conductors, in r²SCAN. Grains about 1.7 times as thick changed the energy by at most 3%. Outside MoSi2, they changed the resistance by 4% in Cu and by under 2% in the rest. In six, 18 Å of each crystal in place of 11, and a finer sum over k-points, each changed the resistance by under 1%. MoSi2's changed by 7% with a longer slab and by 2% with a finer sum. Searches twice as long, from other seeds, changed the energy by at most 1.9% for eight boundaries in elemental metals and eight in compounds, but two of their resistances by 5 and 9%. For one boundary each in CoAl, RhAl, IrAl, NiSi and NiSi2, 22 Å of each crystal in place of 15 changed the resistance by at most 0.4%, though a crystal's potential had strayed by up to 0.5 eV. On 15 ordered grain boundaries in 11 conductors, 25 Å of each crystal in the slab changed the resistance by at most 0.5%. As a second code, SIESTA with TBtrans repeated 21 of our smaller general boundaries and faults in PBEsol, on the same structures and by the same formula. Of those, 9 had guests, and all were drawn at random. Our DFT code's whole resistance differed from SIESTA's by a median 0.9%, and by at most 19%.", "lab_check": "We found no usable measurement of the resistance of a boundary or fault in such a compound. On elemental metals' clean boundaries this method missed its lab check, as in earlier studies, since real polycrystals resisted up to several times as much. These energies haven't been compared with measurements.", "geometry": {"chosen": "At random, from the boundaries with unlike planes on the two sides that fit a small periodic cell, are turned by over 15° and lie over 10° from a symmetric one, leaving out those near Σ3 to Σ11. It stands for a general boundary, but isn't a draw from a real film's.", "lower grain": {"plane": "(1 -5 5)", "along_x": "[0 -1 -1]"}, "upper grain": {"plane": "(-7 -1 1)", "along_x": "[0 -1 -1]"}, "disorientation_deg": 61.9, "that_smallest_equivalent_rotation's_axis_from_the_boundary's_normal_deg": 37, "sigma": 17, "largest_strain_of_either_grain_in_the_plane_percent": 0.0, "r²SCAN_lattice_constants_A": [3.464, 3.464, 3.464]}, "doubts": ["Some of these results are doubtful; see the notes after them."], "energy_J_m2": {"r²SCAN": 1.1, "PBEsol": 1.11, "RPBE": 0.92}, "resistance": {"r²SCAN": {"specific_resistance_fOhm_m2": 11.5, "conductance_per_fOhm_m2": 0.06775, "perfect_crystal's_ballistic_conductance_per_fOhm_m2": {"lower grain": 0.317, "upper grain": 0.294}, "percent_of_channels_reflected": {"lower grain": 78.7, "upper grain": 77.0}, "percent_that_must_reflect_for_want_of_a_channel_at_the_same_wavevector_of_this_cell": {"lower grain": 19.0, "upper grain": 13.0}, "change_in_the_resistance_on_every_other_k_point_percent": 3.8}, "PBEsol": {"specific_resistance_fOhm_m2": 13.0, "conductance_per_fOhm_m2": 0.06031, "perfect_crystal's_ballistic_conductance_per_fOhm_m2": {"lower grain": 0.29, "upper grain": 0.268}, "percent_of_channels_reflected": {"lower grain": 79.2, "upper grain": 77.5}, "percent_that_must_reflect_for_want_of_a_channel_at_the_same_wavevector_of_this_cell": {"lower grain": 20.0, "upper grain": 14.0}, "change_in_the_resistance_on_every_other_k_point_percent": 0.0}, "LAK": {"specific_resistance_fOhm_m2": 10.2, "conductance_per_fOhm_m2": 0.07585, "perfect_crystal's_ballistic_conductance_per_fOhm_m2": {"lower grain": 0.349, "upper grain": 0.324}, "percent_of_channels_reflected": {"lower grain": 78.3, "upper grain": 76.6}, "percent_that_must_reflect_for_want_of_a_channel_at_the_same_wavevector_of_this_cell": {"lower grain": 20.0, "upper grain": 14.0}, "change_in_the_resistance_on_every_other_k_point_percent": 0.4}}, "its_range_across_methods_as_percent_of_their_mean": 24.0, "resistivity_that_one_such_boundary_across_a_line_every_10_nm_would_add_uOhm_cm": {"r²SCAN": 115, "PBEsol": 130, "LAK": 102}, "resistance_over_that_of_a_wall_that_scatters_every_electron_at_random": {"r²SCAN": 3.5, "PBEsol": 3.6, "LAK": 3.4}, "copper_by_the_same_methods": {"of": "the same boundary", "specific_resistance_fOhm_m2": {"r²SCAN": 0.145, "PBEsol": 0.145, "LAK": 0.148}, "this_one's_over_that": {"r²SCAN": 79, "PBEsol": 90, "LAK": 69}}, "another_form_of_this_boundary": {"about": "In r²SCAN, the next form, as the relaxation's mesh ranked them.", "energy_J_m2": 1.14, "specific_resistance_fOhm_m2": 8.5}, "the_boundary": {"about": "In r²SCAN, against the perfect crystal with as many atoms. An atom is disturbed if its dozen or so nearest neighbours lie, as a root mean square, over 0.24 Å from their places on either side, where one of the wrong element counts as missing.", "repeat's_area_A2": 85.7, "excess_volume_A3_per_A2": 0.14, "disturbed_atoms_per_nm2": 35.0, "thickness_of_their_layer_A": 4.2, "change_in_pairs_within_2.96_A_per_nm2": {"Si–Si": 0.0, "Si–Ni": -7.0, "Ni–Ni": -2.3}, "shortest_distances_A": {"Si–Si": {"here": 3.14, "in_the_bulk": 3.46}, "Si–Ni": {"here": 2.24, "in_the_bulk": 2.45}, "Ni–Ni": {"here": 2.32, "in_the_bulk": 2.45}}, "roomiest_hole's_distance_to_its_atoms_A": {"here": 1.98, "in_the_bulk": 1.73}}, "structure": {"repeat_in_the_plane_A": [[4.899, 0.0, 0.0], [2.4495, 17.493, 0.0]], "lower_crystal": {"fills_the_heights_below_A": 0.0, "vectors_A": [[-4.899, 0.0, 0.0], [-2.4495, -17.493, 0.0], [0.0, 3.43, 0.4851]], "atoms_A": [["Si", 3.674, 13.891, 0.728], ["Ni", 1.225, 13.891, 0.728], ["Ni", 2.449, 15.778, -0.243], ["Ni", 2.449, 15.435, 2.183]]}, "atoms_between_A": [["Ni", 4.899, 1.728, 0.221], ["Ni", 2.449, 1.728, 0.222], ["Ni", 6.124, 10.47, 0.253], ["Si", 3.674, 10.468, 0.268], ["Ni", 2.452, 5.12, 0.677], ["Ni", 4.896, 5.12, 0.678], ["Si", 3.674, 13.905, 0.775], ["Ni", 6.124, 13.899, 0.795], ["Ni", 6.124, 17.322, 1.19], ["Ni", 4.898, 8.591, 1.207], ["Ni", 2.45, 8.591, 1.208], ["Si", 3.674, 17.321, 1.21], ["Si", 1.225, 3.247, 1.657], ["Ni", 3.674, 3.241, 1.681], ["Ni", 2.447, 11.996, 1.747], ["Ni", 4.902, 11.996, 1.748], ["Ni", 3.674, 6.69, 2.128], ["Si", 1.225, 6.68, 2.13], ["Ni", 2.451, 15.469, 2.226], ["Ni", 4.897, 15.469, 2.226], ["Ni", 4.899, 1.336, 2.65], ["Ni", 2.45, 1.336, 2.65], ["Si", 6.124, 10.127, 2.696], ["Ni", 3.674, 10.128, 2.711], ["Ni", 2.454, 4.801, 3.102], ["Ni", 4.893, 4.801, 3.103], ["Ni", 3.674, 13.547, 3.174], ["Si", 6.124, 13.543, 3.192], ["Ni", 4.906, 8.228, 3.609], ["Ni", 2.443, 8.228, 3.61], ["Si", 6.124, 17.025, 3.665], ["Ni", 3.674, 16.999, 3.724], ["Ni", 1.224, 2.921, 4.013], ["Si", 3.674, 2.907, 4.083], ["Ni", 2.452, 11.678, 4.216], ["Ni", 4.895, 11.678, 4.216], ["Si", 3.674, 6.297, 4.503], ["Ni", 1.224, 6.287, 4.537], ["Ni", 4.902, 15.052, 4.637], ["Ni", 2.446, 15.052, 4.637], ["Si", 3.674, 9.804, 5.103], ["Ni", 4.903, 1.167, 5.122], ["Ni", 2.445, 1.167, 5.123], ["Ni", 6.123, 9.797, 5.131], ["Ni", 2.442, 4.318, 5.556], ["Ni", 4.907, 4.318, 5.556], ["Si", 3.674, 13.182, 5.63], ["Ni", 6.124, 13.184, 5.704], ["Ni", 4.909, 7.849, 5.972], ["Ni", 2.437, 7.849, 5.973], ["Ni", 6.123, 16.683, 5.975], ["Si", 3.674, 16.634, 6.033], ["Ni", 2.438, 11.279, 6.769], ["Ni", 4.91, 11.28, 6.77], ["Ni", 3.674, 5.987, 6.779], ["Si", 1.224, 6.005, 6.817], ["Si", 1.224, 2.698, 6.848], ["Ni", 3.674, 2.62, 6.86], ["Ni", 2.431, 14.852, 7.072], ["Ni", 4.916, 14.852, 7.072], ["Ni", 3.674, 9.265, 7.383], ["Si", 6.123, 9.233, 7.424], ["Ni", 2.409, 0.623, 7.441], ["Ni", 4.939, 0.624, 7.441], ["Ni", 3.673, 13.033, 7.953], ["Si", 6.123, 13.028, 8.044], ["Ni", 2.449, 4.463, 8.1], ["Ni", 4.898, 4.463, 8.101], ["Ni", 4.898, 7.184, 8.47], ["Ni", 2.45, 7.184, 8.471], ["Si", 6.123, 16.197, 8.572], ["Ni", 3.673, 16.167, 8.608], ["Ni", 2.44, 9.506, 9.335], ["Ni", 4.907, 9.506, 9.335], ["Ni", 3.674, 0.932, 9.363], ["Si", 1.224, 0.752, 9.447], ["Ni", 1.224, 2.991, 9.543], ["Ni", 4.896, 11.867, 9.59], ["Ni", 2.45, 11.867, 9.59], ["Si", 3.674, 3.204, 9.65], ["Ni", 4.899, 14.365, 9.756], ["Ni", 2.448, 14.365, 9.757], ["Si", 1.224, 5.537, 9.918], ["Ni", 3.674, 5.609, 9.989], ["Ni", 1.224, 7.81, 10.528], ["Si", 3.674, 7.911, 10.533], ["Ni", 4.918, 16.691, 10.649], ["Ni", 2.43, 16.691, 10.65], ["Si", 6.123, 10.434, 11.108], ["Ni", 3.674, 10.456, 11.134], ["Ni", 4.901, 1.662, 11.217], ["Ni", 2.446, 1.661, 11.217], ["Si", 3.673, 12.825, 11.403], ["Ni", 6.122, 12.883, 11.452], ["Ni", 4.908, 4.055, 11.482], ["Ni", 2.439, 4.054, 11.483], ["Ni", 3.674, 15.072, 11.927], ["Si", 6.123, 15.147, 11.982], ["Ni", 2.458, 6.392, 12.011], ["Ni", 4.889, 6.392, 12.011], ["Ni", 2.442, 8.823, 12.435], ["Ni", 4.905, 8.824, 12.436], ["Si", 1.224, 0.087, 12.564], ["Ni", 3.674, 0.089, 12.568], ["Ni", 4.912, 11.28, 12.993], ["Ni", 2.435, 11.279, 12.993], ["Ni", 1.224, 2.576, 13.073], ["Si", 3.674, 2.519, 13.088], ["Ni", 2.449, 13.641, 13.456], ["Ni", 4.899, 13.641, 13.457], ["Ni", 3.674, 4.853, 13.478], ["Si", 1.224, 4.901, 13.495], ["Si", 3.674, 7.282, 13.912], ["Ni", 1.224, 7.287, 13.914], ["Ni", 4.889, 16.024, 13.928], ["Ni", 2.458, 16.024, 13.928], ["Ni", 3.673, 9.696, 14.382], ["Si", 6.123, 9.704, 14.394], ["Ni", 4.905, 0.953, 14.488], ["Ni", 2.442, 0.953, 14.488], ["Si", 3.674, 12.117, 14.927], ["Ni", 6.123, 12.13, 14.95], ["Ni", 4.897, 3.355, 15.003], ["Ni", 2.45, 3.355, 15.003], ["Si", 6.123, 14.5, 15.415], ["Ni", 3.674, 14.5, 15.415], ["Ni", 2.449, 5.753, 15.415], ["Ni", 4.898, 5.753, 15.415]], "upper_crystal": {"fills_the_heights_above_A": 15.658, "vectors_A": [[-4.899, 0.0, 0.0], [-2.4495, -17.493, 0.0], [2.4495, 2.401, 0.4851]], "atoms_A": [["Si", 3.674, -2.993, 15.415], ["Ni", 1.224, -2.993, 15.415], ["Ni", 2.449, -3.851, 13.475], ["Ni", 2.449, -1.45, 13.96]]}}, "notes_on_the_results": {"doubts": ["In r²SCAN another form, within 0.04 J/m² of this one, resists 26% less.", "In r²SCAN, for the cell, the program warned of unconfirmed nonmagnetic state."]}, "run_times": ["r²SCAN relaxation of the bulk, in our DFT code (4 atoms): 7 s on one H100.", "search for the boundary's low forms, on the learned potentials PET-MAD-XS and PET-MAD, 5 runs: 6,044 to 6,088 s each on 32 vCPUs (AMD EPYC).", "anneals by molecular dynamics, and relaxations with a learned potential, and not DFT, 3 runs (248 to 260 atoms): 553 to 958 s each on one shared H100.", "r²SCAN relaxation of a form of the boundary, in our DFT code, 10 runs (244 to 272 atoms): 162 to 760 s each on 16 vCPUs (AMD EPYC, AMD EPYC 9755, Intel Xeon, Intel Xeon 6975P-C, Intel Xeon Platinum 8488C).", "r²SCAN single points of the grains' perfect crystals, in our DFT code (4 atoms): 20 s on 16 vCPUs (AMD EPYC 9755).", "r²SCAN relaxation of a form of the boundary, in our DFT code, 5 runs (248 to 272 atoms): 14 to 31 s each on one H100.", "r²SCAN single point of the bicrystal, in our DFT code, 2 runs (252 to 260 atoms): 403 to 643 s each on one H100.", "r²SCAN single points of the grains' perfect crystals, in our DFT code (4 atoms): 24 s on one H100.", "PBEsol relaxation of the bulk, in our DFT code (4 atoms): 9 s on 16 vCPUs (AMD EPYC 9755).", "PBEsol single point of the bicrystal, in our DFT code (252 atoms): 37 s on one H100.", "PBEsol single points of the grains' perfect crystals, in our DFT code (4 atoms): 14 s on one H100.", "RPBE relaxation of the bulk, in our DFT code (4 atoms): 12 s on 16 vCPUs (AMD EPYC 9755).", "RPBE single point of the bicrystal, in our DFT code (252 atoms): 43 s on one H100.", "RPBE single points of the grains' perfect crystals, in our DFT code (4 atoms): 14 s on one H100.", "r²SCAN transmission in our DFT code, 2 runs (376 to 380 atoms): 505 to 508 s each on one H100.", "PBEsol transmission in our DFT code (376 atoms): 388 s on one H100.", "LAK transmission in our DFT code (376 atoms): 510 s on one H100."]}